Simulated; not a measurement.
{"formula": "Zr2Fe12P7", "space_group": "P-6", "property": "altermagnetism and spin splitting", "method": {"name": "r²SCAN", "program": "dft", "known_error": "Its classing of a given order agreed with a second analysis for all 137 antiferromagnets in our tests, so it is as sure as the calculated order and structure."}, "notes": ["The remaining notes are on the crystal's structure and ground state.", "r²SCAN puts the magnetic metals Cr, Fe and Co too low in energy beside many of their compounds, so one that has been made can seem unstable, most of all where that element is among its competing phases.", "r²SCAN can give a metal moments that are too large, or that the real one lacks, and can choose the wrong order."], "caution": "The crystal's structure or ground state is in some doubt; see the notes after the results.", "values": {"is_altermagnet": false, "largest_spin_moment_within_a_sphere_μB": 2.36}, "structure": {"cell": {"a": 8.845, "c": 3.637}, "sites": [["Zr", "1a", 0, 0, 0], ["Zr", "1d", "1/3", "2/3", 0.5], ["Fe", "3j", 0.0919, 0.3937, 0], ["Fe", "3j", 0.3859, 0.2105, 0], ["Fe", "3k", 0.052, 0.7687, 0.5], ["Fe", "3k", 0.5472, 0.1178, 0.5], ["P", "1e", "2/3", "1/3", 0], ["P", "3j", 0.0845, 0.6385, 0], ["P", "3k", 0.2574, 0.0431, 0.5]], "relaxed_in": "r²SCAN", "starting_structure": "a measured one from the Crystallography Open Database"}, "ground_state": {"method": "r²SCAN", "program": "dft", "energy_above_hull_meV_per_atom": 9, "magnetic_order": "antiferromagnetic", "kind_of_order_is_decided_in_this_method": false}, "notes_on_the_results": {"notes": ["In the calculated order, spins are parallel out to 2.39 Å, and opposed in all of the Fe2–Fe4 pairs at 2.66 Å and in all at 2.68 Å. An element's sites are numbered as they come in the structure. The real crystal's pattern can be another.", "It isn't an altermagnet, since a translation takes one spin's atoms to the other's, which makes the two spins' bands the same at every k-point. None of the orders that were searched is one.", "The remaining notes are on the crystal's structure and ground state.", "The magnetic order is undecided, since the lowest states are too close to rank with confidence."]}}